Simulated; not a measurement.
{"what": "the Si 2p XPS line, atom by atom", "series": ["the Si 2p line in this stack, by the atom's bonds and depth, with typical atoms of the commonest and the most unlike bondings", "the Si 2p line of Si in each bonding at an interface, from that of the Si there, by the stack"], "stack": "HfO₂ on Si(001)", "model": "The clean cell has 237 atoms and is 10.9 × 10.9 Å in the plane. It repeats 17 Å of Si and 14 Å of amorphous HfO₂, with no vacuum. The cell is a periodic stack of 17 Å of Si(001), at its own r²SCAN lattice in the plane, and 14 Å of amorphous HfO₂, of about 10.0 g/cm³. The channel's two faces have 24 Si–O and 4 Si–H bonds, and 2 Si–Si between their own atoms. The film has just enough oxygen to close every shell. The learned potentials NEP89 and PET-MAD melted the film and cooled it over about 160 ps, with restraints that kept the faces' chosen bonds, the layers and a small dipole, and kept it from crystallising. It was chosen from several such quenches for a clean gap and a weak field in the channel, in r²SCAN. r²SCAN made and undid 24 defects in it, to let it settle, and relaxed its atoms and its period. A real interface has many local structures, and this is only one model.", "method": "XPS binding energies by ΔSCF in VASP 6.6.1, with plane waves to 420 eV and PAW potentials, in the screened hybrid HSE06, the meta-GGA r²SCAN and the GGA PBEsol, each self-consistent. A binding energy is the total energy with one core electron taken from one atom, less the ground state's, with the atoms held. The valence electrons relax about the hole. The hole is spherical and has no spin, and the other core electrons are frozen, so there are no multiplets, spin–orbit splittings, satellites or widths. The structures were relaxed beforehand in our DFT code's HSE06. The runs have the one k-point (¼, ¼, ¼). The electron leaves the cell, and the hole's periodic images are removed by this study's own solution of Komsa and Pasquarello's model, with the layers' calculated optical permittivities. That leaves a lone hole at its nearest interface, with the thick layer on each side going on for ever, and with any layer of under 8.5 Å between them as it is. No layer has free carriers. The PAW files are H, Hf_sv_GW, O and Si_GW. VASP's warning from BRMIX comes once, as a charged cell's run starts from neutral atoms' densities, and is harmless there. Where mixing didn't settle, a run went on by direct minimisation, and any error from FEXCP is that first try's.", "known_errors": "Against measurements, this study's HSE06 values (r²SCAN's at metals) were off on average by 0.32 eV (28.4%) in 55 shifts of atoms at interfaces or defects (with the right sign in 50 of the 51 of 0.3 eV or more), 0.33 eV (12.1%) in 16 shifts between layers (with the right sign in 16 of the 16 of 0.3 eV or more) and 0.42 eV (42% of a typical shift of 1 eV) in 38 lines counted from another element's or from a metal's Fermi level. Our marks are 25% with nine right signs in ten for each of the first two groups, and 0.5 eV for the third. By those, the first misses. Without GeO₂'s values, whose miss led us to change Ge's PAW file, the first group was 0.29 eV (26.6%) off, and the first misses. 49 more measured values have no calculated one. A measured peak's assignment to a bonding is itself often inferred, and some were measured on another shell, as Ga's and Ge's 3d. Of the shifts in the first two groups, Si's 36 were 0.20 eV (10.8%) off. As a test of the frozen core, HSE06's shifts between gas molecules were set against all-electron ΔSCF in PySCF: Si 2p was, on average over 5 shifts, 0.26 eV (12%) too large. In r²SCAN, a cell of twice the area moved six shifts in three clean stacks by up to 0.04 eV (4% of a shift of 1 eV), and a 4 × 4 mesh of k-points by up to 0.01. A shift between two layers includes this model's interface dipole. Its error can only be judged from the band offsets, which have the functional's own error too. In our DFT code's HSE06 its barrier for holes from Si into amorphous HfO₂, as a mean over its interfaces, is 0.20 eV (8%) under the median of 6 laboratories' measurements, which span 0.6 eV.", "conventions": "A shift is positive where the binding energy is higher, and counts from a layer's mean line in the clean stack: Si 2p from that of the Si. A mean line is that of the layer's regular inner atoms, with their mean initial state and the mean screening of up to three of them. A shift's initial-state part is that of the core's Kohn–Sham level in the ground state, and its final-state part is the rest, which comes from how the hole is screened. Each binding energy is calculated as a difference from the same line in a gas, and put on an absolute scale by the measured Si 2p at 107.3 eV in SiH₄ (as given in Ozaki, arXiv:1607.05544, 2016). A shift uses no measured value. The valence edge of Si is its bulk's, at the layer's middle in the clean stack, in each functional's own bands, and a crystal's includes spin–orbit coupling. Its distance from this cell's last filled level is our DFT code's, with r²SCAN's for PBEsol. A measurement from the Fermi level is higher by that level's height over the edge. An IAO charge is an atom's charge in our DFT code's intrinsic atomic orbitals, in HSE06, without the hole. Atoms keep their numbers in the clean stack. A depth counts from the plane that divides two layers, which an interface's own atoms can lie on either side of. Interface 1 is the upper (001) face of Si under HfO₂. Interface 2 is the lower (001) face of Si under HfO₂.", "mean_lines": [{"line": "Si 2p", "layer": "Si", "inner_atoms": 72, "of_which_a_hole_counts_in_the_mean": 1, "shift_eV": "the zero", "Si 2p binding energy from the valence edge of Si, eV": {"HSE06": 99.17, "r²SCAN": 99.31, "PBEsol": 99.63}, "standard_deviation_of_their_initial_state_shifts_in_PBEsol_eV": 0.08, "slope_of_the_layer's_initial_state_shifts_along_z_in_PBEsol_eV_per_nm": 0.1, "part of the line that is screening by the other layers, in the continuum model, eV": 0.02}], "atoms_with_a_hole": [{"atom": "Si51", "place": "8.6 Å into the Si from interface 1", "bonds_angstrom": {"Si48": 2.354, "Si59": 2.359, "Si43": 2.361, "Si64": 2.361}, "iao_charge": 0.0, "Si 2p shift, eV": {"HSE06": 0.01, "r²SCAN": 0.01, "PBEsol": 0.01}, "parts_of_PBEsol's_shift_eV": {"initial_state": 0.01, "final_state": 0.0}}, {"atom": "Si100", "place": "0.6 Å into the Si from interface 1", "bonds_angstrom": {"H111": 1.479, "Si91": 2.344, "Si92": 2.364, "Si99": 2.404}, "iao_charge": 0.05, "Si 2p shift, eV": {"HSE06": 0.0, "r²SCAN": 0.01, "PBEsol": -0.05}, "parts_of_PBEsol's_shift_eV": {"initial_state": -0.19, "final_state": 0.14}}, {"atom": "Si99", "place": "0.5 Å into the Si from interface 1", "bonds_angstrom": {"O110": 1.613, "Si89": 2.352, "Si96": 2.366, "Si100": 2.404}, "iao_charge": 0.63, "Si 2p shift, eV": {"HSE06": 0.7, "r²SCAN": 0.71, "PBEsol": 0.61}, "parts_of_PBEsol's_shift_eV": {"initial_state": 0.32, "final_state": 0.29}}, {"atom": "Si101", "place": "0.5 Å into the Si from interface 1", "bonds_angstrom": {"O112": 1.653, "O107": 1.66, "Si95": 2.338, "Si90": 2.38}, "iao_charge": 1.04, "Si 2p shift, eV": {"HSE06": 1.67, "r²SCAN": 1.7, "PBEsol": 1.49}, "parts_of_PBEsol's_shift_eV": {"initial_state": 0.92, "final_state": 0.57}}, {"atom": "Si4", "place": "0.6 Å into the Si from interface 2", "bonds_angstrom": {"H122": 1.488, "O117": 1.635, "Si11": 2.318, "Si12": 2.326}, "iao_charge": 0.69, "Si 2p shift, eV": {"HSE06": 0.86, "r²SCAN": 0.91, "PBEsol": 0.76}, "parts_of_PBEsol's_shift_eV": {"initial_state": 0.23, "final_state": 0.53}}, {"atom": "Si12", "place": "1.8 Å into the Si from interface 2", "bonds_angstrom": {"Si4": 2.326, "Si18": 2.353, "Si23": 2.354, "Si5": 2.373}, "iao_charge": -0.15, "Si 2p shift, eV": {"HSE06": -0.24, "r²SCAN": -0.24, "PBEsol": -0.23}, "parts_of_PBEsol's_shift_eV": {"initial_state": -0.32, "final_state": 0.09}}], "agreement_of_the_functionals_on_those_shifts": {"margin": 0.1, "all methods": {"on_each_atom's_sign": {"agree": 4, "disagree": 0, "too_close_to_tell": 2}, "on_each_pair's_order": {"agree": 14, "disagree": 0, "too_close_to_tell": 1}}, "r²SCAN against HSE06": {"on_each_atom's_sign": {"agree": 4, "disagree": 0, "too_close_to_tell": 2}, "on_each_pair's_order": {"agree": 14, "disagree": 0, "too_close_to_tell": 1}, "mean_difference": 0.0167, "mean_absolute_difference_as_percent_of_the_mean_size": 2.9, "mean_absolute_difference_in_changes_between_atoms_as_percent_of_their_mean_size": 2.7}, "PBEsol against HSE06": {"on_each_atom's_sign": {"agree": 4, "disagree": 0, "too_close_to_tell": 2}, "on_each_pair's_order": {"agree": 14, "disagree": 0, "too_close_to_tell": 1}, "mean_difference": -0.0683, "mean_absolute_difference_as_percent_of_the_mean_size": 12.4, "mean_absolute_difference_in_changes_between_atoms_as_percent_of_their_mean_size": 10.1}}, "PBEsol's initial-state shifts of all the Si atoms, with no hole": [{"layer": "Si", "bonded_to": "two Si, one H and one O", "atoms": 2, "mean_eV": 0.38, "range_eV": [0.23, 0.54]}, {"layer": "Si", "bonded_to": "three Si and one H", "atoms": 2, "mean_eV": -0.05, "range_eV": [-0.19, 0.09]}, {"layer": "Si", "bonded_to": "two O and two Si", "atoms": 10, "mean_eV": 0.85, "range_eV": [0.46, 1.16]}, {"layer": "Si", "bonded_to": "three Si and one O", "atoms": 2, "mean_eV": 0.28, "range_eV": [0.24, 0.32]}, {"layer": "Si", "bonded_to": "four Si", "atoms": 88, "mean_eV": -0.04, "range_eV": [-0.61, 0.27]}], "median minutes for one hole on 32 CPUs, with each functional starting from the last one's orbitals": {"PBEsol": 7.4, "r²SCAN": 5.5, "HSE06": 27.7}, "run_times": ["single points of the ground state in VASP, in PBEsol, then r²SCAN, then HSE06 (237 atoms): 3,259 s on 32 vCPUs (AMD EPYC).", "single points with a core hole in VASP, in PBEsol, then r²SCAN, then HSE06, 6 runs (237 atoms): 1,844 to 3,731 s each on 32 vCPUs (AMD EPYC, Intel Xeon)."]}